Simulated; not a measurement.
{"formula": "SnP2O6F2", "space_group": "P-3", "property": "electronic permittivity and Born charges", "method": {"name": "HSE06 perturbation theory, with the ions held, on the structure from r²SCAN+rVV10", "program": "dft", "known_error": "In our tests of HSE06 on 19 crystals without moments, the electronic permittivity was typically 2% from the measured one, and at worst 35% too low."}, "notes": ["The indices and the reflectance, at normal incidence, hold well below the gap and above the vibrations, and the polarisability is by Clausius and Mossotti's relation. A single permittivity is a mean over directions, and the single index and the reflectance follow from the mean electronic permittivity. The principal indices are listed lowest first, and the birefringence is their spread.", "Tensors have x along a and y in the plane of a and b, and a Born tensor is that of the atom at its site's listed position, with a row for each direction of the field.", "The structure's stability wasn't tested in HSE06.", "The values leave out spin–orbit coupling.", "The remaining notes are on the crystal's structure and ground state.", "The gap in r²SCAN+rVV10 is typically 20 to 30% too narrow, by our tests."], "caution": "The crystal's structure or ground state is in some doubt; see the notes after the results.", "structure": {"cell": {"a": 5.005, "c": 6.66}, "sites": [["Sn", "1a", 0, 0, 0], ["P", "2d", "1/3", "2/3", 0.2386], ["O", "6g", 0.0645, 0.356, 0.1785], ["F", "2d", "1/3", "2/3", 0.4699]], "relaxed_in": "r²SCAN+rVV10", "starting_structure": "a calculated one from the Open Quantum Materials Database"}, "values": {"electronic_permittivity": 2.39, "refractive_index": 1.55, "principal_refractive_indices": [1.491, 1.572, 1.572], "birefringence": 0.08, "reflectance_below_the_gap": 0.046, "electronic_polarisability_Å3_per_formula_unit": 10.9, "electronic_permittivity_tensor": [[2.47, 0, 0], [0, 2.47, 0], [0, 0, 2.22]], "born_charges_e": [{"site": "Sn", "mean": 4.18, "tensor": [[4.58, 0.51, 0], [-0.51, 4.58, 0], [0, 0, 3.39]]}, {"site": "P", "mean": 3.61, "tensor": [[3.8, -0.57, 0], [0.57, 3.8, 0], [0, 0, 3.24]]}, {"site": "O", "mean": -1.61, "tensor": [[-1.18, -0.11, -0.03], [-0.29, -2.5, -0.61], [-0.06, -0.57, -1.14]]}, {"site": "F", "mean": -0.89, "tensor": [[-0.57, 0.04, 0], [-0.04, -0.57, 0], [0, 0, -1.53]]}]}, "ground_state": {"method": "r²SCAN+rVV10", "program": "dft", "energy_above_hull_meV_per_atom": 0, "magnetic_order": "none"}, "notes_on_the_results": {"notes": ["The remaining notes are on the crystal's structure and ground state.", "The crystal's relaxation moved far from the starting structure."]}, "run_times": {"this_property": ["HSE06 single point (11 atoms, 18 k-points): 7 s on 16 vCPUs (AMD EPYC).", "HSE06 DFPT permittivity and Born charges with their ground state (11 atoms, 18 k-points, further k-points of its own for the field's response): 24 s on 16 vCPUs (AMD EPYC).", "Together these used 8.3 vCPU-minutes."]}}